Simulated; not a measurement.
{"material": "amorphous Sc₁O₀.₉₁N₀.₃₉ on Ge", "family": "amorphous insulators on silicon, germanium and other cubic channels", "design": {"channel": "Ge", "host": "Sc", "guest": null, "share": 0.4, "nitrogen": 0.3}, "what": "one periodic stack of amorphous Sc₁O₀.₉₁N₀.₃₉ and Ge(001), with two interfaces", "formula": "Sc59Ge88N27O64", "method": "A stack is periodic, with two abrupt interfaces on Ge(001), and has no native oxide, interlayer, hydrogen or fixed charge. The insulator has just enough extra anions to take the electrons of the faces' cut bonds. The insulator was melted and quenched between the faces by the learned potential PET-MAD, with every mass set to 25 u, under restraints that keep the channel whole, its back bonds free of anions, the anions apart and the film unpolarised. Then r²SCAN relaxed it for up to about eight steps at one k-point, with the channel's inner planes held, and lined up the two sides by the potentials at their atoms. The insulator's edges are medians over 6 cells of the glass alone, which PET-MAD quenched and r²SCAN relaxed. They are from PBE0 with 1/ε∞ of exact exchange, in one snapshot of PET-MAD's zero-point and 300 K vibrations. The channel's edges are HSE06's at r²SCAN's lattice, with the valence edge raised as spin–orbit coupling raises r²SCAN's. The code is our DFT code, but for the channel's lattice and spin–orbit shift and the glass's ε∞, which are VASP's.", "check_against_measurements": {"summary": "This method failed its check, against internal photoemission from one group on 12 channels and photoemission from seven groups on silicon. Between channels, a change in the insulator's conduction edge over the channel's valence edge was 0.68 eV off (root mean square), where 0.5 was allowed and predicting no change gives 0.70. A change of insulator was 0.69 eV off for electrons, against 0.64, and 0.87 for holes, against 0.92. Without silica, both were about twice as far off as predicting no change. Against internal photoemission, the conduction edges of insulators other than silica lay 0.5 eV too low on silicon, on average, and 0.5 eV too high on germanium. Barriers for holes were 0.7 eV too high on average, and Al₂O₃'s and HfO₂'s on silicon 0.9 to 2.3 eV too high. Nine of the alloy channels weren't compared, SiGe among them. The channel's gap, which the barrier for electrons subtracts, is unchecked, as are the density, the permittivity and the bonds.", "properties": {}}, "caveats": ["The potential feels no long-range field, and it sets where the ions near the interface end up, and so the interface's dipole. Melting eight pairs again in r²SCAN moved their mean barriers by up to 0.7 eV, and the standard errors leave that out.", "A stack has a gap if r²SCAN gives it over 0.3 eV at its one k-point. The others are averaged in, and the mean is unsound if they are the majority.", "By our own rule, a cell is partly crystallised if its cations' strongest Bragg peak is over half a perfect crystal's. Glassy ones have 0.15 to 0.4 of it, and some lie between.", "The hybrid's gaps of these glasses can miss those of real films by about 2 eV either way. Silica's is 9.9 eV against a measured 8.9 (Afanas'ev and Stesmans, 2000)."], "this_stack": {"electron_barrier_ev": 1.949, "hole_barrier_ev": 1.401, "r2scan_gap_at_one_k_point_ev": 0.405}, "mean_of_all_stacks": {"electron_barrier_ev": 1.969, "hole_barrier_ev": 1.381, "percent_with_a_gap": 60.0}, "partly_crystallised": false, "strongest_bragg_peak_of_the_cations": 0.29, "mean_atom_of_the_channel_faces": {"bonds_to_insulator_anions": 1.812, "bonds_to_insulator_cations": 0.0, "bonds_along_the_face": 0.125, "share_with_under_four_bonds": 0.062}, "largest_force_left_ev_angstrom": 0.973, "quench_ps": 13.8, "structure_from_learned_potential": {"lattice_angstrom": [[11.361, 0.0, 0.0], [0.0, 11.361, 0.0], [0.0, 0.0, 31.268]], "sites_fractional": [["Ge", 0.9429, 0.961, 0.4508], ["Ge", 0.2733, 0.2807, 0.4645], ["Ge", 0.0269, 0.5262, 0.462], ["Ge", 0.2189, 0.7564, 0.4611], ["Ge", 0.5261, 0.0237, 0.4505], ["Ge", 0.7348, 0.2141, 0.4507], ["Ge", 0.4926, 0.466, 0.4614], ["Ge", 0.7809, 0.7945, 0.4463], ["Ge", 0.1341, 0.3838, 0.4138], ["Ge", 0.369, 0.1319, 0.413], ["Ge", 0.1114, 0.8776, 0.4085], ["Ge", 0.3803, 0.6326, 0.4199], ["Ge", 0.6256, 0.369, 0.4084], ["Ge", 0.8729, 0.1174, 0.4033], ["Ge", 0.6294, 0.8856, 0.4026], ["Ge", 0.8803, 0.627, 0.4115], ["Ge", 0.0062, 0.2554, 0.3662], ["Ge", 0.2479, 0.0025, 0.3661], ["Ge", 0.9993, 0.7465, 0.3626], ["Ge", 0.2572, 0.5085, 0.3674], ["Ge", 0.4963, 0.2478, 0.364], ["Ge", 0.7508, 0.0026, 0.3577], ["Ge", 0.4981, 0.7484, 0.3662], ["Ge", 0.7511, 0.5013, 0.3653], ["Ge", 0.125, 0.125, 0.3179], ["Ge", 0.375, 0.375, 0.3179], ["Ge", 0.125, 0.625, 0.3179], ["Ge", 0.375, 0.875, 0.3179], ["Ge", 0.625, 0.125, 0.3179], ["Ge", 0.875, 0.375, 0.3179], ["Ge", 0.625, 0.625, 0.3179], ["Ge", 0.875, 0.875, 0.3179], ["Ge", 0.0, 0.0, 0.2725], ["Ge", 0.25, 0.25, 0.2725], ["Ge", 0.0, 0.5, 0.2725], ["Ge", 0.25, 0.75, 0.2725], ["Ge", 0.5, 0.0, 0.2725], ["Ge", 0.75, 0.25, 0.2725], ["Ge", 0.5, 0.5, 0.2725], ["Ge", 0.75, 0.75, 0.2725], ["Ge", 0.125, 0.375, 0.2271], ["Ge", 0.375, 0.125, 0.2271], ["Ge", 0.125, 0.875, 0.2271], ["Ge", 0.375, 0.625, 0.2271], ["Ge", 0.625, 0.375, 0.2271], ["Ge", 0.875, 0.125, 0.2271], ["Ge", 0.625, 0.875, 0.2271], ["Ge", 0.875, 0.625, 0.2271], ["Ge", 0.0, 0.25, 0.1817], ["Ge", 0.25, 0.0, 0.1817], ["Ge", 0.0, 0.75, 0.1817], ["Ge", 0.25, 0.5, 0.1817], ["Ge", 0.5, 0.25, 0.1817], ["Ge", 0.75, 0.0, 0.1817], ["Ge", 0.5, 0.75, 0.1817], ["Ge", 0.75, 0.5, 0.1817], ["Ge", 0.125, 0.125, 0.1363], ["Ge", 0.375, 0.375, 0.1363], ["Ge", 0.125, 0.625, 0.1363], ["Ge", 0.375, 0.875, 0.1363], ["Ge", 0.625, 0.125, 0.1363], ["Ge", 0.875, 0.375, 0.1363], ["Ge", 0.625, 0.625, 0.1363], ["Ge", 0.875, 0.875, 0.1363], ["Ge", 0.0024, 0.0017, 0.0869], ["Ge", 0.2516, 0.2501, 0.0882], ["Ge", 0.0015, 0.4982, 0.0918], ["Ge", 0.2465, 0.7545, 0.0883], ["Ge", 0.501, 0.0011, 0.0908], ["Ge", 0.7502, 0.2551, 0.0903], ["Ge", 0.5035, 0.4998, 0.0877], ["Ge", 0.7516, 0.7501, 0.0887], ["Ge", 0.1135, 0.3687, 0.0444], ["Ge", 0.3907, 0.1329, 0.0431], ["Ge", 0.1394, 0.8909, 0.0373], ["Ge", 0.3672, 0.6205, 0.0436], ["Ge", 0.6494, 0.3919, 0.0413], ["Ge", 0.8769, 0.1369, 0.044], ["Ge", 0.6246, 0.8779, 0.0446], ["Ge", 0.8888, 0.628, 0.0453], ["Ge", 0.9934, 0.255, 0.9908], ["Ge", 0.3044, 0.9974, 0.988], ["Ge", 0.0282, 0.7335, 0.9978], ["Ge", 0.217, 0.513, 0.9983], ["Ge", 0.5407, 0.2481, 0.998], ["Ge", 0.7311, 0.028, 0.0003], ["Ge", 0.4758, 0.7682, 0.0016], ["Ge", 0.8058, 0.4984, 0.9893], ["Sc", 0.5981, 0.9015, 0.7531], ["Sc", 0.3753, 0.5536, 0.8487], ["Sc", 0.3343, 0.8277, 0.7161], ["Sc", 0.0908, 0.3985, 0.6258], ["O", 0.9325, 0.2063, 0.574], ["Sc", 0.3391, 0.9689, 0.5349], ["Sc", 0.2695, 0.1981, 0.6795], ["Sc", 0.7237, 0.1596, 0.7763], ["Sc", 0.6057, 0.544, 0.567], ["Sc", 0.4405, 0.7089, 0.6079], ["Sc", 0.9312, 0.5663, 0.6674], ["O", 0.476, 0.3469, 0.9589], ["N", 0.4133, 0.1311, 0.5544], ["O", 0.3865, 0.3794, 0.8714], ["O", 0.3124, 0.4374, 0.7927], ["Sc", 0.0073, 0.2755, 0.5193], ["O", 0.6716, 0.7712, 0.7925], ["Sc", 0.5285, 0.2488, 0.5343], ["Sc", 0.4714, 0.7631, 0.9037], ["O", 0.0724, 0.5897, 0.6097], ["Sc", 0.749, 0.9765, 0.8553], ["Sc", 0.9359, 0.59, 0.5722], ["N", 0.6657, 0.0641, 0.7252], ["N", 0.8427, 0.3172, 0.7582], ["N", 0.9592, 0.7934, 0.7825], ["N", 0.6133, 0.137, 0.4777], ["Sc", 0.2327, 0.3041, 0.8275], ["Sc", 0.3282, 0.2844, 0.9248], ["O", 0.6468, 0.7162, 0.5742], ["Sc", 0.2732, 0.0588, 0.7605], ["Sc", 0.952, 0.6983, 0.8406], ["Sc", 0.83, 0.4917, 0.8884], ["Sc", 0.1006, 0.7025, 0.7504], ["Sc", 0.5723, 0.8154, 0.5284], ["Sc", 0.695, 0.707, 0.6642], ["O", 0.5607, 0.5924, 0.6382], ["N", 0.1818, 0.0106, 0.5829], ["Sc", 0.2057, 0.4628, 0.7354], ["N", 0.2656, 0.6504, 0.7227], ["O", 0.8273, 0.0966, 0.8953], ["N", 0.5378, 0.602, 0.8745], ["Sc", 0.4553, 0.0518, 0.8278], ["O", 0.6704, 0.1861, 0.5663], ["N", 0.754, 0.5865, 0.9428], ["Sc", 0.7124, 0.4334, 0.731], ["Sc", 0.5077, 0.0275, 0.9268], ["O", 0.4402, 0.6285, 0.5493], ["O", 0.3968, 0.9103, 0.8704], ["O", 0.9588, 0.0277, 0.6733], ["O", 0.1346, 0.2187, 0.6322], ["O", 0.6255, 0.8796, 0.9044], ["O", 0.586, 0.2673, 0.7951], ["O", 0.1122, 0.4947, 0.6811], ["Sc", 0.4561, 0.4308, 0.6512], ["O", 0.4147, 0.9435, 0.7688], ["N", 0.9635, 0.0199, 0.5031], ["O", 0.0477, 0.0297, 0.8703], ["Sc", 0.9643, 0.9413, 0.9209], ["O", 0.4725, 0.0536, 0.6456], ["O", 0.6967, 0.8912, 0.6332], ["N", 0.892, 0.374, 0.9652], ["O", 0.4092, 0.1852, 0.7207], ["O", 0.6905, 0.9446, 0.5469], ["O", 0.2106, 0.8492, 0.5073], ["Sc", 0.776, 0.2488, 0.9251], ["Sc", 0.64, 0.6149, 0.8194], ["O", 0.625, 0.0113, 0.811], ["Sc", 0.0286, 0.0823, 0.6152], ["Sc", 0.2238, 0.0041, 0.8916], ["O", 0.5778, 0.5094, 0.7707], ["O", 0.1703, 0.2796, 0.7242], ["N", 0.2433, 0.0026, 0.6912], ["N", 0.024, 0.5624, 0.8848], ["Sc", 0.3226, 0.9583, 0.6289], ["O", 0.1347, 0.6321, 0.4792], ["O", 0.3164, 0.7888, 0.6491], ["O", 0.5008, 0.7611, 0.7182], ["O", 0.3961, 0.6807, 0.8027], ["O", 0.348, 0.1917, 0.8004], ["O", 0.9143, 0.3297, 0.8802], ["Sc", 0.0576, 0.9344, 0.8085], ["O", 0.172, 0.275, 0.8878], ["Sc", 0.5493, 0.3037, 0.8584], ["N", 0.1341, 0.6321, 0.9738], ["O", 0.1228, 0.7863, 0.8458], ["O", 0.3559, 0.2882, 0.6351], ["O", 0.9411, 0.7535, 0.5489], ["Sc", 0.7971, 0.826, 0.5835], ["N", 0.9664, 0.4683, 0.5117], ["N", 0.3887, 0.3704, 0.4922], ["N", 0.4117, 0.8846, 0.9678], ["O", 0.1385, 0.8891, 0.9271], ["Sc", 0.1387, 0.7024, 0.9096], ["N", 0.6781, 0.3758, 0.8973], ["O", 0.3283, 0.5559, 0.6217], ["O", 0.0607, 0.5357, 0.7701], ["O", 0.744, 0.837, 0.7122], ["Sc", 0.0132, 0.2213, 0.7493], ["N", 0.8332, 0.258, 0.4947], ["Sc", 0.4355, 0.6066, 0.7441], ["O", 0.229, 0.4204, 0.9511], ["O", 0.9133, 0.9706, 0.5842], ["N", 0.8184, 0.5689, 0.8265], ["Sc", 0.5819, 0.5087, 0.93], ["O", 0.0589, 0.7532, 0.69], ["O", 0.6945, 0.7451, 0.4889], ["Sc", 0.3399, 0.4812, 0.5608], ["Sc", 0.2957, 0.8188, 0.8234], ["Sc", 0.7966, 0.2937, 0.6088], ["Sc", 0.1964, 0.6462, 0.6576], ["O", 0.1949, 0.8551, 0.7628], ["Sc", 0.0492, 0.9012, 0.5431], ["Sc", 0.0775, 0.937, 0.7063], ["O", 0.7638, 0.4561, 0.5657], ["Sc", 0.5685, 0.1656, 0.6839], ["Sc", 0.5731, 0.0266, 0.5937], ["N", 0.9128, 0.4095, 0.6346], ["N", 0.3168, 0.0954, 0.9408], ["Sc", 0.9627, 0.1772, 0.8515], ["Sc", 0.811, 0.085, 0.5388], ["O", 0.4934, 0.4027, 0.579], ["N", 0.7862, 0.59, 0.7084], ["O", 0.2379, 0.9993, 0.8244], ["N", 0.0586, 0.284, 0.8067], ["O", 0.9534, 0.7689, 0.948], ["Sc", 0.7628, 0.7774, 0.9331], ["O", 0.6088, 0.4827, 0.5009], ["O", 0.0761, 0.0527, 0.7578], ["Sc", 0.942, 0.4295, 0.8003], ["O", 0.5319, 0.6794, 0.9582], ["N", 0.4436, 0.8843, 0.5785], ["O", 0.5936, 0.3475, 0.6915], ["O", 0.1763, 0.2207, 0.5041], ["Sc", 0.4436, 0.3218, 0.7589], ["O", 0.8377, 0.6745, 0.6248], ["O", 0.3073, 0.6834, 0.8856], ["O", 0.8599, 0.8388, 0.8779], ["O", 0.8591, 0.0769, 0.8111], ["Sc", 0.7864, 0.4298, 0.504], ["Sc", 0.2609, 0.2112, 0.5792], ["Sc", 0.0657, 0.4055, 0.9151], ["N", 0.5029, 0.1457, 0.88], ["Sc", 0.7756, 0.9987, 0.6766], ["O", 0.4624, 0.9221, 0.488], ["O", 0.3848, 0.4448, 0.7121], ["N", 0.637, 0.1354, 0.9682], ["Sc", 0.8096, 0.7263, 0.7545], ["O", 0.8123, 0.9341, 0.9643], ["O", 0.1932, 0.3772, 0.5694], ["O", 0.7234, 0.1525, 0.6454]]}, "structure_after_r2scan": {"lattice_angstrom": [[11.361, 0.0, 0.0], [0.0, 11.361, 0.0], [0.0, 0.0, 31.268]], "sites_fractional": [["Ge", 0.9337, 0.9595, 0.4541], ["Ge", 0.2594, 0.2781, 0.4609], ["Ge", 0.0143, 0.5238, 0.4632], ["Ge", 0.2049, 0.7536, 0.4642], ["Ge", 0.5138, 0.0251, 0.4507], ["Ge", 0.7322, 0.205, 0.456], ["Ge", 0.4821, 0.4587, 0.4625], ["Ge", 0.7747, 0.7972, 0.4478], ["Ge", 0.1255, 0.3876, 0.4127], ["Ge", 0.3616, 0.1321, 0.4114], ["Ge", 0.1069, 0.8809, 0.4098], ["Ge", 0.3739, 0.6322, 0.4198], ["Ge", 0.6249, 0.3659, 0.4094], ["Ge", 0.872, 0.1184, 0.4045], ["Ge", 0.6226, 0.8865, 0.404], ["Ge", 0.8736, 0.629, 0.4122], ["Ge", 0.004, 0.2548, 0.366], ["Ge", 0.2452, 0.9995, 0.3655], ["Ge", 0.9983, 0.7467, 0.3637], ["Ge", 0.2537, 0.5079, 0.3671], ["Ge", 0.4953, 0.2462, 0.3644], ["Ge", 0.7493, 0.0016, 0.3594], ["Ge", 0.4961, 0.7477, 0.3663], ["Ge", 0.7496, 0.4994, 0.3658], ["Ge", 0.125, 0.125, 0.3179], ["Ge", 0.375, 0.375, 0.3179], ["Ge", 0.125, 0.625, 0.3179], ["Ge", 0.375, 0.875, 0.3179], ["Ge", 0.625, 0.125, 0.3179], ["Ge", 0.875, 0.375, 0.3179], ["Ge", 0.625, 0.625, 0.3179], ["Ge", 0.875, 0.875, 0.3179], ["Ge", 0.0, 0.0, 0.2725], ["Ge", 0.25, 0.25, 0.2725], ["Ge", 0.0, 0.5, 0.2725], ["Ge", 0.25, 0.75, 0.2725], ["Ge", 0.5, 0.0, 0.2725], ["Ge", 0.75, 0.25, 0.2725], ["Ge", 0.5, 0.5, 0.2725], ["Ge", 0.75, 0.75, 0.2725], ["Ge", 0.125, 0.375, 0.2271], ["Ge", 0.375, 0.125, 0.2271], ["Ge", 0.125, 0.875, 0.2271], ["Ge", 0.375, 0.625, 0.2271], ["Ge", 0.625, 0.375, 0.2271], ["Ge", 0.875, 0.125, 0.2271], ["Ge", 0.625, 0.875, 0.2271], ["Ge", 0.875, 0.625, 0.2271], ["Ge", 0.0, 0.25, 0.1817], ["Ge", 0.25, 0.0, 0.1817], ["Ge", 0.0, 0.75, 0.1817], ["Ge", 0.25, 0.5, 0.1817], ["Ge", 0.5, 0.25, 0.1817], ["Ge", 0.75, 0.0, 0.1817], ["Ge", 0.5, 0.75, 0.1817], ["Ge", 0.75, 0.5, 0.1817], ["Ge", 0.125, 0.125, 0.1363], ["Ge", 0.375, 0.375, 0.1363], ["Ge", 0.125, 0.625, 0.1363], ["Ge", 0.375, 0.875, 0.1363], ["Ge", 0.625, 0.125, 0.1363], ["Ge", 0.875, 0.375, 0.1363], ["Ge", 0.625, 0.625, 0.1363], ["Ge", 0.875, 0.875, 0.1363], ["Ge", 0.0092, 0.9924, 0.089], ["Ge", 0.2545, 0.2448, 0.09], ["Ge", 0.9972, 0.5022, 0.093], ["Ge", 0.2451, 0.7535, 0.0883], ["Ge", 0.4999, 0.9976, 0.0909], ["Ge", 0.7511, 0.2543, 0.0909], ["Ge", 0.5017, 0.4981, 0.0896], ["Ge", 0.752, 0.7484, 0.09], ["Ge", 0.1232, 0.376, 0.0495], ["Ge", 0.3855, 0.1249, 0.043], ["Ge", 0.1363, 0.8844, 0.0351], ["Ge", 0.3652, 0.615, 0.0454], ["Ge", 0.6398, 0.3865, 0.0432], ["Ge", 0.8684, 0.1093, 0.0481], ["Ge", 0.6169, 0.8638, 0.0455], ["Ge", 0.8832, 0.627, 0.0448], ["Ge", 0.9582, 0.2782, 0.0153], ["Ge", 0.3029, 0.992, 0.9866], ["Ge", 0.0258, 0.7254, 0.9973], ["Ge", 0.2178, 0.51, 0.9994], ["Ge", 0.5389, 0.2344, 0.0022], ["Ge", 0.7238, 0.0078, 0.0022], ["Ge", 0.4698, 0.7541, 0.0002], ["Ge", 0.7827, 0.4985, 0.9934], ["Sc", 0.5887, 0.8779, 0.7528], ["Sc", 0.3768, 0.533, 0.8467], ["Sc", 0.3223, 0.8026, 0.7155], ["Sc", 0.0384, 0.3646, 0.6305], ["O", 0.929, 0.2107, 0.5826], ["Sc", 0.3213, 0.9677, 0.5361], ["Sc", 0.26, 0.1823, 0.6862], ["Sc", 0.7156, 0.1434, 0.7753], ["Sc", 0.587, 0.5379, 0.568], ["Sc", 0.4218, 0.7005, 0.6048], ["Sc", 0.9111, 0.5676, 0.6681], ["O", 0.4796, 0.3275, 0.9611], ["N", 0.4002, 0.1281, 0.5561], ["O", 0.4295, 0.3739, 0.8803], ["O", 0.3035, 0.4134, 0.7965], ["Sc", 0.0151, 0.2826, 0.5274], ["O", 0.6535, 0.73, 0.7879], ["Sc", 0.5098, 0.2495, 0.5335], ["Sc", 0.469, 0.7446, 0.9017], ["O", 0.0324, 0.5512, 0.6133], ["Sc", 0.7183, 0.9827, 0.8628], ["Sc", 0.9109, 0.5861, 0.5713], ["N", 0.6517, 0.0471, 0.7247], ["N", 0.8306, 0.2922, 0.7533], ["N", 0.9534, 0.772, 0.7848], ["N", 0.6007, 0.1367, 0.4784], ["Sc", 0.206, 0.2774, 0.8184], ["Sc", 0.332, 0.2818, 0.9254], ["O", 0.617, 0.7116, 0.5719], ["Sc", 0.2657, 0.0352, 0.7632], ["Sc", 0.9394, 0.6851, 0.8433], ["Sc", 0.8339, 0.4721, 0.8913], ["Sc", 0.0907, 0.6776, 0.7515], ["Sc", 0.5617, 0.8288, 0.5289], ["Sc", 0.6698, 0.6975, 0.6669], ["O", 0.5414, 0.5802, 0.636], ["N", 0.1687, 0.011, 0.5868], ["Sc", 0.2047, 0.4447, 0.7338], ["N", 0.2561, 0.6241, 0.7206], ["O", 0.8371, 0.0816, 0.9071], ["N", 0.5381, 0.5941, 0.872], ["Sc", 0.462, 0.0277, 0.8268], ["O", 0.6528, 0.1993, 0.5666], ["N", 0.7451, 0.5715, 0.9429], ["Sc", 0.7353, 0.3999, 0.7105], ["Sc", 0.5098, 0.0093, 0.9295], ["O", 0.4128, 0.6095, 0.5489], ["O", 0.3918, 0.8958, 0.8698], ["O", 0.9443, 0.0096, 0.678], ["O", 0.1169, 0.2061, 0.6444], ["O", 0.6179, 0.8625, 0.9104], ["O", 0.5776, 0.2346, 0.7977], ["O", 0.1146, 0.4532, 0.6794], ["Sc", 0.4419, 0.416, 0.6484], ["O", 0.4061, 0.9211, 0.77], ["N", 0.9431, 0.0082, 0.5077], ["O", 0.0438, 0.0214, 0.8711], ["Sc", 0.9552, 0.9292, 0.9204], ["O", 0.4477, 0.0398, 0.6471], ["O", 0.6811, 0.8609, 0.6371], ["N", 0.8569, 0.353, 0.9817], ["O", 0.4068, 0.1759, 0.7241], ["O", 0.6738, 0.9518, 0.5531], ["O", 0.1923, 0.8455, 0.5103], ["Sc", 0.7725, 0.2314, 0.9338], ["Sc", 0.6395, 0.5781, 0.8169], ["O", 0.6208, 0.9678, 0.8091], ["Sc", 0.0123, 0.0761, 0.621], ["Sc", 0.221, 0.9864, 0.8908], ["O", 0.5509, 0.473, 0.7742], ["O", 0.175, 0.2488, 0.7402], ["N", 0.2288, 0.9859, 0.6948], ["N", 0.0208, 0.5538, 0.887], ["Sc", 0.3034, 0.9417, 0.6312], ["O", 0.1254, 0.6263, 0.4806], ["O", 0.2946, 0.7693, 0.6486], ["O", 0.4935, 0.7407, 0.714], ["O", 0.379, 0.659, 0.7995], ["O", 0.3434, 0.1653, 0.8066], ["O", 0.9283, 0.3114, 0.8998], ["Sc", 0.05, 0.9147, 0.8117], ["O", 0.193, 0.2892, 0.8824], ["Sc", 0.5665, 0.2715, 0.8608], ["N", 0.1328, 0.6234, 0.9743], ["O", 0.1144, 0.7718, 0.8487], ["O", 0.3426, 0.2678, 0.6386], ["O", 0.9301, 0.7506, 0.5533], ["Sc", 0.7766, 0.8194, 0.5853], ["N", 0.9519, 0.4667, 0.5128], ["N", 0.3738, 0.3643, 0.4906], ["N", 0.4063, 0.8748, 0.969], ["O", 0.1347, 0.8794, 0.9285], ["Sc", 0.1367, 0.6923, 0.9092], ["N", 0.6872, 0.3551, 0.8986], ["O", 0.3085, 0.5362, 0.6202], ["O", 0.0554, 0.5077, 0.7666], ["O", 0.7358, 0.8247, 0.7145], ["Sc", 0.0005, 0.198, 0.7522], ["N", 0.8281, 0.2455, 0.5004], ["Sc", 0.4355, 0.5857, 0.7428], ["O", 0.2305, 0.408, 0.9547], ["O", 0.8969, 0.9659, 0.5893], ["N", 0.8186, 0.5444, 0.8291], ["Sc", 0.5701, 0.4866, 0.9246], ["O", 0.0371, 0.7168, 0.6915], ["O", 0.6986, 0.758, 0.4941], ["Sc", 0.3168, 0.4678, 0.5605], ["Sc", 0.2884, 0.797, 0.8233], ["Sc", 0.7394, 0.2869, 0.6203], ["Sc", 0.1811, 0.6147, 0.6574], ["O", 0.1861, 0.8301, 0.7627], ["Sc", 0.0328, 0.8978, 0.5478], ["Sc", 0.063, 0.9163, 0.7101], ["O", 0.7523, 0.4588, 0.5696], ["Sc", 0.549, 0.1441, 0.684], ["Sc", 0.5502, 0.0378, 0.5936], ["N", 0.862, 0.3844, 0.6562], ["N", 0.3199, 0.0876, 0.9374], ["Sc", 0.9449, 0.1652, 0.8587], ["Sc", 0.8062, 0.0901, 0.547], ["O", 0.4705, 0.392, 0.5787], ["N", 0.7716, 0.5779, 0.7104], ["O", 0.2244, 0.9741, 0.8241], ["N", 0.0236, 0.2687, 0.811], ["O", 0.9504, 0.7552, 0.9475], ["Sc", 0.7607, 0.7623, 0.9331], ["O", 0.596, 0.4677, 0.5032], ["O", 0.0581, 0.0296, 0.7614], ["Sc", 0.9216, 0.4167, 0.7928], ["O", 0.5115, 0.6567, 0.9573], ["N", 0.4241, 0.8781, 0.5783], ["O", 0.6068, 0.3257, 0.668], ["O", 0.1547, 0.2161, 0.4961], ["Sc", 0.4377, 0.3099, 0.766], ["O", 0.813, 0.6615, 0.6244], ["O", 0.304, 0.6643, 0.8833], ["O", 0.8484, 0.8305, 0.8792], ["O", 0.8283, 0.0808, 0.8211], ["Sc", 0.7741, 0.4141, 0.5093], ["Sc", 0.2501, 0.197, 0.5882], ["Sc", 0.081, 0.4023, 0.9116], ["N", 0.5642, 0.0984, 0.8776], ["Sc", 0.7605, 0.9774, 0.677], ["O", 0.4474, 0.9256, 0.4885], ["O", 0.3877, 0.4221, 0.7127], ["N", 0.633, 0.1205, 0.9726], ["Sc", 0.8017, 0.7113, 0.7547], ["O", 0.8074, 0.9136, 0.9677], ["O", 0.156, 0.345, 0.5705], ["O", 0.69, 0.1127, 0.6398]]}, "definitions": "The barrier for holes is the channel's valence edge less the insulator's, and that for electrons is the insulator's conduction edge less the channel's. By our own rule, the glass's valence edge passes over one filled level for every 20 anions, which in oxides usually puts it 0.2 to 0.7 eV under the highest, and with nitrogen can put it further. Its conduction edge passes over up to as many empty levels that are spread over fewer than ten atoms.", "run_times": ["r²SCAN and HSE06 on the channel's crystal in our DFT code (8 atoms): 44 s on 16 vCPUs (Intel Xeon).", "melt, quench and vibrations of the glass with PET-MAD, 6 runs (106 atoms): 2,208 to 2,354 s each on 4 vCPUs (AMD EPYC).", "r²SCAN relaxation of the glass in our DFT code, 6 runs (106 atoms): 88 to 335 s each on 16 vCPUs (AMD EPYC, Intel Xeon).", "levels of the glass in our DFT code, once with HSE06 and twice with dielectric-dependent PBE0, 6 runs (106 atoms): 229 to 548 s each on 16 vCPUs (AMD EPYC, Intel Xeon).", "melt and quench of the insulator on the channel with PET-MAD, 10 runs (238 atoms): 615 to 1,277 s each on 16 vCPUs (AMD EPYC, Intel Xeon).", "r²SCAN relaxation of the stack in our DFT code, 10 runs (238 atoms): 431 to 887 s each on 16 vCPUs (Intel Xeon)."]}